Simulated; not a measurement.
{"formula": "Sc2CoB6", "space_group": "Pbam", "property": "plasma frequency and Fermi velocity", "method": {"name": "r²SCAN", "program": "The DFT code and BoltzTraP2 26.3.1", "known_error": "In our tests on 28 metals, its plasma frequencies missed the measured ones by 13% in the median and were mostly too high, most of all in the magnets Fe and FeSn, at 1.7 and 2.6 times the measured."}, "notes": ["BoltzTraP2 interpolated the bands from 786 irreducible k-points. The sums over the Fermi surface are at 300 K, without spin–orbit coupling. The plasma frequency is Drude's, unscreened. All electrons are taken to have one mean free path λ, which isn't calculated. Correlations that make electrons heavier are left out.", "These are the figures of the magnetic order that is given, and can change much with that order.", "The remaining notes are on the crystal's structure and ground state.", "r²SCAN can give a metal moments that are too large, or that the real one lacks, and can choose the wrong order."], "values": {"plasma_frequency_eV": 2.26, "rms_fermi_velocity_1e5_m_per_s": 2.72, "resistivity_times_mean_free_path_1e-16_ohm_m2": 29.0, "lowest_plasma_frequency_eV": 1.85, "highest_plasma_frequency_eV": 2.84, "resistivity_times_mean_free_path_along_best_axis_1e-16_ohm_m2": 19.6, "resistivity_times_mean_free_path_along_worst_axis_1e-16_ohm_m2": 39.1, "spin_polarisation_of_current_percent": 46}, "structure": {"cell": {"a": 8.802, "b": 11.101, "c": 3.346}, "sites": [["Sc", "4g", 0.0559, 0.1291, 0], ["Sc", "4g", 0.1777, 0.4151, 0], ["Co", "4g", 0.1414, 0.6808, 0], ["B", "4h", 0.0166, 0.2885, 0.5], ["B", "4h", 0.0534, 0.5655, 0.5], ["B", "4h", 0.1031, 0.9724, 0.5], ["B", "4h", 0.1333, 0.8175, 0.5], ["B", "4h", 0.205, 0.2375, 0.5], ["B", "4h", 0.2504, 0.0808, 0.5]], "relaxed_in": "r²SCAN", "starting_structure": "a calculated one from the Open Quantum Materials Database"}, "ground_state": {"method": "r²SCAN", "program": "dft", "energy_above_hull_meV_per_atom": 0, "magnetic_order": "ferromagnetic"}, "notes_on_the_results": {"notes": ["The plasma frequency is 2.84 eV along c, 1.94 along b and 1.85 along a, with a root mean square of 2.26.", "The resistivity times λ is 19.6 × 10⁻¹⁶ Ω m² along c, 37.5 along b and 39.1 along a, with a harmonic mean of 29.0.", "The mean plasma frequency is 1.93 eV for the majority spin and 1.17 eV for the minority spin, which add in squares. In these sums the two spins have 0.17 and 0.07 states per eV and atom, with root-mean-square velocities of 2.75 and 2.66 × 10⁵ m/s. With one relaxation time, the current's spin polarisation is 46%, in favour of the majority spin."]}, "run_times": {"this_property": ["r²SCAN single point with band energies, 8 runs (36 atoms, 288 k-points, spin-polarised): from 60 s (bands at 56 k-points) to 2.0 min (bands at 320 k-points) on 16 vCPUs (AMD EPYC), summing to 12 min.", "BoltzTraP2, band interpolation and Boltzmann transport, 4 runs (36 atoms, 19 bands): from 3 s (56 irreducible k-points) to 6 s (786 irreducible k-points) on 4 vCPUs (Intel Xeon), summing to 16 s.", "Together these used 3.3 vCPU-hours."]}}